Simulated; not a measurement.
{"formula": "B6O", "space_group": "R-3m", "property": "the elastic constants, and the bulk, shear and Young's moduli", "method": {"name": "small strains, starting from the crystal as relaxed in PBEsol", "program": "our DFT code", "run_in": "PBEsol", "as_run": ["Our DFT code strained the relaxed crystal, in PBEsol."], "in_general": "The cell is strained slightly along each independent direction, its atoms are relaxed, and the elastic constants are read from the stresses, in the ground state's own method and magnetic order. The moduli are Hill's means for a dense polycrystal at 0 K. They say how a perfect crystal gives at first, and nothing of when it yields or breaks. Our DFT code, VASP or ABINIT gives the forces and stresses, and our own scripts fit the constants to them. Outside our DFT code they also relax the atoms, and they correct VASP's stress for its cutoff."}, "notes": ["Our DFT code strained the relaxed crystal, in PBEsol."], "structure": {"cell": {"a": 5.366, "c": 12.258}, "sites": [["B", "18h", 0.1104, 0.8896, 0.3876], ["B", "18h", 0.1579, 0.8421, 0.1404], ["O", "6c", 0, 0, 0.1216]], "relaxed_in": "PBEsol", "starting_structure": "a measured one from the Crystallography Open Database"}, "values": {"bulk_modulus_in_GPa": 233, "shear_modulus_in_GPa": 207, "Young's_modulus_in_GPa": 479}, "notes_on_the_results": {"notes": ["Elastic constants in GPa (atoms relaxed under strains of about 1%, x along a and y in the plane of a and b): C₁₁ = 593, C₁₂ = 133, C₁₃ = 53.8, C₃₃ = 464, C₄₄ = 177, C₁₄ = 24.2.", "A polycrystal, by Hill's mean: bulk modulus 233 GPa, shear modulus 207 GPa, Young's modulus 479 GPa, Poisson's ratio 0.16."]}, "run_times": {"this_calculation": ["Our DFT code, PBEsol relaxation in a fixed cell for the elastic constants, 4 runs (14 atoms, 6×6×6 k-mesh, 4 steps): 4 to 7 s each on 16 vCPUs (AMD EPYC), summing to 20 s."]}}